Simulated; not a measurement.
{"formula": "NaH3Se2O6", "space_group": "P2_1/c", "property": "a U for most anions' p and metals' d shells, and the gap", "method": {"name": "ACBN0, starting from the crystal as relaxed in r²SCAN", "program": "Octopus 16.4; Quantum ESPRESSO 7.5", "run_in": "PBEsol+U by ACBN0", "as_run": ["Octopus calculated a U, less its J, for each shell below, from its own orbitals and occupations by ACBN0, self-consistently in PBEsol, without spin or spin–orbit coupling and with no atom moved."], "by_quantity": ["band gap: PBEsol with ACBN0's U's"], "in_general": "ACBN0 gives most anions' p shells and most metals' filled or filling d shells a U, from their Hartree–Fock energy, self-consistently in PBEsol without spin–orbit coupling. Its orbitals aren't orthogonalised, which can change gaps by 1 eV. A magnet starts from its ground state's order, and its orbitals' states aren't searched. On 67 crystals, four magnetic, our tests missed measured gaps by 0.5 eV on average, and by up to 2.4. Octopus calculates the U's and the bands, and Quantum ESPRESSO checks the gap with the same U's. Our own scripts read the gaps from them.", "caveats": ["In the real crystal, each H lies in one of two places at random. Here a third of them lie midway between those places, and the rest in one of them."]}, "notes": ["Octopus calculated a U, less its J, for each shell below, from its own orbitals and occupations by ACBN0, self-consistently in PBEsol, without spin or spin–orbit coupling and with no atom moved.", "The band edges were sought on the k-mesh, and at the ground state's own edges and nearest valleys."], "values": {"band_gap_by_ACBN0_in_eV": 5.31, "mean_U_of_the_most_electronegative_anion's_p_shell_by_ACBN0_in_eV": 7.2}, "structure": {"cell": {"a": 5.804, "b": 4.853, "c": 11.564, "beta": 118.19}, "sites": [["Na", "2a", 0, 0, 0], ["H", "2b", 0.5, 0, 0], ["H", "4e", 0.2774, 0.0424, 0.6653], ["Se", "4e", 0.3274, 0.6195, 0.832], ["O", "4e", 0.1463, 0.7089, 0.1936], ["O", "4e", 0.332, 0.6741, 0.4531], ["O", "4e", 0.3519, 0.2099, 0.6415]], "relaxed_in": "r²SCAN", "starting_structure": "a calculated one from the Materials Cloud three-dimensional crystals database, as copied in the data set Massive Atomic Diversity"}, "notes_on_the_results": {"notes": ["Hubbard U: O1 2p 7.15, O2 2p 7.26, O3 2p 7.13 and Se 4p 0.37 eV. No other shell gets one. A state counts towards a U by its share on that shell, so the U is smaller, often by half, where the shell's band mixes with another.", "Band gap: those U's give 5.31 eV (Quantum ESPRESSO, which checks it, gives 5.33 eV). It is indirect, and the least direct one is 5.49 eV. In plain PBEsol, on the same structure, the gap is 4.27 eV."]}, "run_times": {"this_calculation": ["Octopus, PBEsol ACBN0 self-consistent DFT+U ground state with a second run without U (24 atoms, 32 k-points, 30×34×60 real-space grid): 36 min on 16 vCPUs (Intel Xeon)."]}}